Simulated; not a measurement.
{"formula": "Na2SnAs2Se6", "space_group": "P-3", "property": "effective masses", "method": {"name": "r²SCAN+rVV10 without spin–orbit coupling or phonons, as the bare bands' conductivity masses, averaged over each edge's carriers at 300 K", "program": "The DFT code and BoltzTraP2 26.3.1", "known_error": "In our tests against HSE06 with spin–orbit coupling, r²SCAN's mean masses were 8% off for the electrons of 12 semiconductors and 13% off for the holes of nine, which were mostly too light."}, "notes": ["A carrier's mass is the harmonic mean over directions.", "The distance to the next band is the least at one k-point, among the states within 0.1 eV of the edge.", "Coordinates of k are in the reciprocal axes of the conventional cell."], "caution": "The crystal's structure or ground state is in some doubt; see the notes after the results.", "values": {"electron_mass_mₑ": 0.29, "electron_masses_by_direction_mₑ": {"in the ab plane": 0.27, "along c": 0.35}, "electron_density_of_states_mass_mₑ": 0.28, "effective_density_of_conduction_states_at_300_K_per_cm3": 3.8e+18, "conduction_bottom_at": "Γ", "distance_to_the_next_conduction_band_eV": 1.61, "hole_mass_mₑ": 1.3, "hole_masses_by_direction_mₑ": {"in the ab plane": 1.1, "along c": 2.1}, "hole_density_of_states_mass_mₑ": 4.5, "effective_density_of_valence_states_at_300_K_per_cm3": 2.4e+20, "valence_top_at": "near k = (0.32, −0.1, 0.41)", "distance_to_the_next_valence_band_eV": 0.31}, "structure": {"cell": {"a": 6.895, "c": 6.801}, "sites": [["Na", "2d", "1/3", "2/3", 0.4044], ["Sn", "1a", 0, 0, 0], ["As", "2d", "1/3", "2/3", 0.9389], ["Se", "6g", 0.0732, 0.3389, 0.7543]], "relaxed_in": "r²SCAN+rVV10", "starting_structure": "a calculated one, made by putting other elements into a structure from the Materials Project or the Crystallography Open Database and relaxing it with the learned potential PET-OMat"}, "ground_state": {"method": "r²SCAN+rVV10", "program": "dft", "energy_above_hull_meV_per_atom": 4, "magnetic_order": "none"}, "notes_on_the_results": {"notes": ["The remaining notes are on the crystal's structure and ground state.", "At its size, the gap in r²SCAN+rVV10 is typically 20 to 40% too narrow, by our tests, and can be under half the real one."]}, "run_times": {"this_property": ["r²SCAN+rVV10 single point with band energies, 6 runs (11 atoms, 96 k-points): from 8 s (bands at 36 k-points) to 27 s (bands at 320 k-points) on 16 vCPUs (Intel Xeon), summing to 2.0 min.", "r²SCAN+rVV10 single point with band energies (11 atoms, 96 k-points, bands at 1 k-point): 18 s on 4 vCPUs (Intel Xeon).", "BoltzTraP2, band interpolation and Boltzmann transport (11 atoms, 3 bands, 580 irreducible k-points): 17 s on 4 vCPUs (AMD EPYC).", "Together these used 35 vCPU-minutes."]}}